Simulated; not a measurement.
{"material": "amorphous SiO₂/largely crystalline HfO₂ with an oxide layer of Be, at 3.6×10¹⁴ cations/cm²", "family": "thinner and thicker dipole layers between amorphous silica and largely crystalline hafnia", "design": {"dopant": "Be", "codopant": null, "share": 50, "cations": 4}, "added_cations_1e14_per_cm2": {"Be": 3.63}, "method": "Learned potentials made this structure. NEP89 quenched the two films, and PET-MAD relaxed them, and then, with every mass set to 25 u, melted the middle of the stack at 5000 K, held it at 3200 K for 4.5 ps, cooled it to 1400 K in 9 ps and then to 100 K, and relaxed it. r²SCAN at 500 eV (PAW, Γ point, dipole correction) then relaxed it for up to 12 steps, towards 0.12 eV/Å. Atoms tagged 0 stayed where the potentials put them, and those tagged 2 moved as one body. The undoped stacks' and crystalline oxides' values were calculated beforehand in the DFT code, with the same PAW files. A threshold shift is the vacuum step of a blank, which is the same stack with a layer of HfO₂, less this stack's. The blank's layer has as many cations as this one. What HSE06 adds to the blank is taken from a blank with eight. No cell was tested for whether bonds still join the silica to the hafnia.", "check_against_measurements": "At this dose the method failed its check. With La, Al and Y, mean shifts from the blank were 0.165 V off, where predicting no shift gives 0.166, though the three came out in the measured order. From the stack with no layer, which wasn't the check's zero, they were 0.05 V off. The measured values were interpolated or scaled from other doses, and the other elements and quantities are unchecked at this one. No measured shift was compared for Be.", "limits": "There is no silicon channel, gate metal or fixed charge, and the layer was put at the interface by hand. The potentials have no explicit long-range electrostatics. PET-MAD's energies favour large dipoles more than r²SCAN's do, so it probably exaggerates differences between layers. The slab's free faces can set its gap. The melt's height is fixed by an assumed volume for each oxide, which the added thickness mostly repeats.", "note": "This is one small glass. Its step scatters from glass to glass by 0.6 to 1.2 V, depending on the layer, so only the mean of many is a prediction. A state's shares are as the DFT code divides it among the atoms, and another division would give other shares.", "zero_of_the_shifts": "The blank only adds HfO₂ to HfO₂, which should shift nothing, yet its vacuum step lies 0.21 ± 0.05 V from that of the stack with no layer, for an unknown cause. So the zero of these shifts is unsure by about that much, and those from the blank were mostly more negative than the measured ones.", "threshold_shift_of_all_cells_V": {"mean": 0.007, "standard_error": 0.064, "cells": 128, "mean_from_the_stack_with_no_layer": 0.22}, "r2SCAN": {"vacuum_step_hafnia_less_silica_eV": -2.058, "slab_gap_eV": 3.648, "highest_filled_state_shares": {"Si": 0.02, "O": 0.94, "Hf": 0.03, "Be": 0.02}, "lowest_empty_state_shares": {"Si": 0.0, "O": 0.38, "Hf": 0.62, "Be": 0.0}, "threshold_shift_V": 1.127, "largest_force_left_eV_per_angstrom": 0.118, "dopants": {"Be": {"effective_coordination_number": 3.04, "oxygen_bond_angstrom": 1.564, "share_of_its_oxygens_on_Si": 0.54, "share_of_its_oxygens_on_Hf": 0.62}}, "Si_O_Si_bridges": 43, "oxygens_on_one_Si": 10, "O_O_bonds": 0}, "structure_from_the_learned_potentials": {"cell_angstrom": [10.5, 10.5, 27.0], "elements": "Si O Si O O Si Si O Si O O O O Si O Si O O O O Si O Si O O Si Si Si O O O O Si O O Si O O O Si O O O Si O Si O O O O O O O Si Si O O O O O O O Si Si Si O Si O O Si O O O Hf O O O Hf Hf O Hf O O O O O O O O O O Hf O O O Hf O O O Hf O O O O O Hf O O O Hf O Hf O Hf Hf O Hf O O O O O Hf Hf O Hf Hf O O O Hf O Hf Hf O O Hf O O O Hf O Hf Hf O O Be Be O O Be Be", "tags": "00001100011011111111101000011110101011010100110101001100111000000000110012211121221212212221111111212211222122122122121112221111221221122122211111111111", "positions_angstrom": [[4.75, 7.036, 8.652], [2.42, 5.132, 5.906], [0.911, 1.338, 6.171], [9.968, 1.146, 5.402], [5.88, 9.974, 11.589], [7.183, 5.521, 9.344], [4.015, 5.354, 6.284], [6.361, 6.863, 8.862], [9.177, 10.267, 5.835], [10.129, 8.216, 9.613], [4.41, 0.356, 9.004], [8.077, 5.046, 8.005], [6.371, 7.301, 11.796], [1.894, 4.763, 9.43], [6.017, 4.576, 10.088], [10.452, 7.987, 12.83], [1.795, 4.237, 13.086], [10.277, 5.164, 14.739], [1.867, 2.154, 11.344], [2.179, 8.912, 9.216], [1.015, 3.416, 11.892], [4.184, 5.686, 7.893], [3.564, 9.632, 9.714], [8.884, 2.545, 8.117], [4.571, 6.675, 5.496], [6.017, 2.934, 6.259], [1.333, 4.062, 6.5], [7.24, 0.214, 11.197], [1.0, 6.812, 12.893], [8.932, 7.458, 12.616], [3.165, 10.429, 11.07], [9.097, 10.41, 7.475], [9.284, 1.753, 13.259], [2.568, 8.235, 5.515], [3.359, 4.779, 10.137], [8.727, 3.839, 7.144], [8.189, 9.477, 10.702], [6.916, 1.177, 9.866], [7.56, 3.459, 6.054], [7.758, 6.548, 11.923], [10.188, 4.301, 6.507], [8.143, 1.032, 12.292], [1.618, 2.688, 5.665], [0.97, 7.788, 8.868], [1.502, 6.302, 9.066], [9.775, 9.536, 10.487], [4.386, 8.223, 7.592], [0.166, 9.274, 11.827], [6.209, 0.022, 7.511], [9.991, 0.528, 9.831], [0.701, 8.116, 7.333], [10.209, 9.089, 5.315], [0.804, 4.295, 10.527], [3.334, 1.496, 11.474], [6.171, 10.5, 5.881], [0.667, 1.459, 7.771], [8.248, 5.997, 10.448], [4.444, 2.5, 10.776], [4.483, 8.172, 10.013], [5.818, 1.536, 5.42], [7.659, 10.104, 5.305], [1.819, 3.884, 8.021], [4.148, 8.184, 5.969], [5.887, 1.155, 8.621], [1.2, 8.951, 6.029], [4.926, 4.071, 5.867], [9.696, 1.158, 8.361], [5.078, 9.391, 5.38], [7.609, 5.2, 12.804], [4.647, 4.138, 10.942], [1.77, 10.483, 6.041], [5.759, 2.565, 7.83], [6.547, 7.14, 17.849], [4.208, 2.442, 21.27], [0.208, 9.446, 19.682], [4.516, 4.577, 12.511], [10.041, 2.941, 12.386], [5.812, 3.09, 16.826], [6.874, 7.692, 20.168], [2.563, 2.762, 15.616], [4.211, 5.941, 21.269], [3.065, 0.693, 21.692], [9.813, 6.74, 17.232], [5.507, 7.691, 21.64], [4.974, 3.035, 14.97], [0.21, 5.944, 19.682], [5.459, 9.445, 19.684], [10.498, 8.771, 14.328], [0.255, 4.192, 21.637], [7.984, 2.442, 19.879], [7.987, 5.942, 19.877], [3.853, 1.197, 14.876], [1.595, 4.125, 18.006], [10.403, 0.825, 13.932], [0.379, 9.126, 17.001], [7.919, 5.782, 17.248], [8.483, 2.581, 14.41], [9.618, 0.723, 17.95], [8.315, 4.192, 21.69], [0.664, 5.315, 16.628], [5.456, 2.443, 19.683], [3.066, 7.693, 21.691], [5.529, 0.088, 14.935], [4.481, 8.811, 16.944], [0.205, 2.441, 19.679], [9.46, 2.441, 21.267], [3.064, 4.193, 21.695], [7.837, 9.382, 16.406], [5.506, 4.191, 21.64], [9.463, 9.441, 21.27], [7.187, 4.04, 18.174], [9.459, 5.941, 21.267], [0.258, 0.693, 21.639], [8.839, 2.427, 17.932], [1.623, 4.192, 20.166], [2.736, 9.443, 19.88], [6.048, 10.163, 16.689], [5.459, 5.942, 19.682], [7.044, 1.456, 17.474], [2.498, 7.458, 17.787], [2.005, 0.654, 18.058], [8.317, 0.694, 21.694], [4.21, 9.443, 21.269], [6.873, 0.692, 20.169], [7.024, 4.474, 15.875], [2.42, 9.41, 17.076], [3.653, 4.492, 14.358], [4.294, 3.991, 17.675], [2.734, 2.443, 19.881], [2.737, 5.941, 19.88], [9.287, 8.229, 15.874], [5.506, 0.694, 21.641], [1.623, 0.692, 20.165], [4.486, 6.756, 17.401], [2.255, 10.247, 15.22], [7.985, 9.443, 19.886], [1.625, 7.692, 20.166], [4.548, 5.906, 15.699], [8.316, 7.69, 21.694], [0.257, 7.694, 21.638], [6.872, 4.192, 20.166], [9.538, 4.077, 17.033], [8.397, 4.571, 14.417], [2.839, 2.579, 17.551], [8.128, 6.649, 15.415], [3.665, 1.517, 13.032], [0.77, 10.237, 14.457], [10.312, 9.936, 18.172], [2.079, 5.597, 15.215], [4.472, 1.302, 17.007], [1.089, 5.551, 13.835], [5.688, 8.491, 11.257]]}, "structure_after_r2SCAN": {"cell_angstrom": [10.5, 10.5, 27.0], "elements": "Si O Si O O Si Si O Si O O O O Si O Si O O O O Si O Si O O Si Si Si O O O O Si O O Si O O O Si O O O Si O Si O O O O O O O Si Si O O O O O O O Si Si Si O Si O O Si O O O Hf O O O Hf Hf O Hf O O O O O O O O O O Hf O O O Hf O O O Hf O O O O O Hf O O O Hf O Hf O Hf Hf O Hf O O O O O Hf Hf O Hf Hf O O O Hf O Hf Hf O O Hf O O O Hf O Hf Hf O O Be Be O O Be Be", "tags": "00001100011011111111101000011110101011010100110101001100111000000000110012211121221212212221111111212211222122122122121112221111221221122122211111111111", "positions_angstrom": [[4.75, 7.036, 8.652], [2.42, 5.132, 5.906], [0.911, 1.338, 6.171], [9.968, 1.146, 5.402], [5.808, 9.873, 11.551], [7.154, 5.501, 9.323], [4.015, 5.354, 6.284], [6.361, 6.863, 8.862], [9.177, 10.267, 5.835], [10.086, 8.158, 9.556], [4.398, 0.334, 8.988], [8.077, 5.046, 8.005], [6.22, 7.189, 11.81], [1.838, 4.76, 9.415], [5.958, 4.562, 10.051], [10.284, 7.835, 12.769], [1.618, 4.085, 12.974], [10.036, 5.018, 14.63], [1.768, 2.135, 11.061], [2.152, 8.922, 9.22], [0.873, 3.313, 11.729], [4.184, 5.686, 7.893], [3.553, 9.618, 9.701], [8.884, 2.545, 8.117], [4.571, 6.675, 5.496], [6.017, 2.934, 6.259], [1.333, 4.062, 6.5], [7.164, 0.096, 11.139], [0.799, 6.63, 12.806], [8.729, 7.341, 12.704], [3.146, 10.41, 11.062], [9.097, 10.41, 7.475], [9.213, 1.6, 13.164], [2.568, 8.235, 5.515], [3.288, 4.745, 10.138], [8.727, 3.839, 7.144], [8.087, 9.37, 10.576], [6.885, 1.144, 9.879], [7.56, 3.459, 6.054], [7.6, 6.427, 11.925], [10.188, 4.301, 6.507], [8.07, 0.847, 12.257], [1.618, 2.688, 5.665], [0.97, 7.788, 8.868], [1.514, 6.309, 9.059], [9.678, 9.462, 10.418], [4.386, 8.223, 7.592], [-0.001, 9.132, 11.792], [6.209, 0.022, 7.511], [9.938, 0.474, 9.826], [0.701, 8.116, 7.333], [10.209, 9.089, 5.315], [0.674, 4.306, 10.448], [3.223, 1.505, 11.364], [6.171, 10.5, 5.881], [0.667, 1.459, 7.771], [8.186, 5.973, 10.462], [4.402, 2.458, 10.716], [4.436, 8.129, 10.005], [5.818, 1.536, 5.42], [7.659, 10.104, 5.305], [1.819, 3.884, 8.021], [4.148, 8.184, 5.969], [5.887, 1.155, 8.621], [1.2, 8.951, 6.029], [4.926, 4.071, 5.867], [9.696, 1.158, 8.361], [5.078, 9.391, 5.38], [7.442, 5.02, 12.7], [4.591, 4.095, 10.893], [1.77, 10.483, 6.041], [5.759, 2.565, 7.83], [6.228, 6.882, 17.728], [3.826, 2.147, 21.102], [-0.175, 9.151, 19.514], [4.421, 4.479, 12.47], [9.934, 2.756, 12.223], [5.499, 2.82, 16.71], [6.491, 7.397, 19.999], [2.25, 2.467, 15.49], [3.828, 5.646, 21.101], [2.682, 0.398, 21.524], [9.49, 6.515, 17.084], [5.124, 7.396, 21.471], [4.692, 2.796, 14.874], [-0.173, 5.649, 19.513], [5.076, 9.15, 19.515], [10.331, 8.594, 14.258], [-0.128, 3.897, 21.468], [7.601, 2.147, 19.71], [7.604, 5.648, 19.708], [3.553, 0.966, 14.721], [1.26, 3.826, 17.859], [10.336, 0.685, 13.833], [0.063, 8.861, 16.838], [7.614, 5.51, 17.126], [8.407, 2.398, 14.324], [9.278, 0.444, 17.798], [7.932, 3.898, 21.521], [0.389, 5.105, 16.527], [5.073, 2.149, 19.515], [2.684, 7.398, 21.523], [5.211, -0.181, 14.751], [4.156, 8.542, 16.792], [-0.178, 2.146, 19.511], [9.077, 2.146, 21.098], [2.681, 3.898, 21.526], [7.534, 9.084, 16.22], [5.123, 3.896, 21.471], [9.08, 9.146, 21.102], [6.866, 3.752, 18.032], [9.076, 5.646, 21.099], [-0.125, 0.398, 21.47], [8.518, 2.152, 17.76], [1.24, 3.898, 19.998], [2.354, 9.148, 19.711], [5.735, 9.88, 16.494], [5.076, 5.647, 19.514], [6.718, 1.152, 17.321], [2.154, 7.155, 17.621], [1.675, 0.373, 17.901], [7.934, 0.399, 21.526], [3.828, 9.148, 21.1], [6.49, 0.398, 20.0], [6.759, 4.158, 15.749], [2.097, 9.126, 16.938], [3.435, 4.271, 14.228], [3.97, 3.717, 17.536], [2.351, 2.148, 19.713], [2.354, 5.646, 19.711], [8.98, 7.948, 15.664], [5.124, 0.399, 21.473], [1.24, 0.397, 19.996], [4.182, 6.49, 17.259], [2.039, 9.988, 15.091], [7.602, 9.148, 19.718], [1.242, 7.398, 19.997], [4.339, 5.666, 15.57], [7.933, 7.395, 21.525], [-0.126, 7.399, 21.47], [6.49, 3.898, 19.997], [9.232, 3.862, 16.921], [8.163, 4.367, 14.331], [2.516, 2.296, 17.404], [7.796, 6.355, 15.3], [3.363, 1.637, 12.951], [0.582, 10.024, 14.37], [9.958, 9.643, 17.995], [1.847, 5.354, 15.142], [4.165, 1.029, 16.839], [0.881, 5.369, 13.761], [5.581, 8.396, 11.25]]}, "run_times": ["melt and quench of 2 cells with the learned potential PET-MAD, 64 runs (152 atoms): 2,042 to 4,110 s each on 4 vCPUs (AMD EPYC, Intel Xeon).", "r²SCAN relaxation, 128 runs (152 atoms): 95 to 919 s each on 16 vCPUs (AMD EPYC, Intel Xeon).", "HSE06 single point, 4 runs (152 atoms): 384 to 696 s each on 16 vCPUs (AMD EPYC, Intel Xeon)."]}